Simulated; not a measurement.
{"formula": "PbSe", "space_group": "Fm-3m", "property": "relaxed structure and ground state", "method": {"name": "HSEsol", "program": "dft", "in_general": "The crystal is relaxed with density functional theory in a plane-wave PAW code, using HSEsol, a hybrid of PBEsol with a quarter of exact exchange at short range, with spin. DFT starts from a learned potential's guess (PET-MAD or PET-OMat) where that lies near the starting structure, and from the starting structure too where the guess goes far. A few collinear magnetic orders are tried wherever a moment survives, and the relaxation keeps the starting symmetry unless such an order lowers it. All this is at 0 K, for perfectly ordered crystals, without zero-point energy, spin–orbit coupling, a Hubbard U or long-range dispersion forces. Here r²SCAN relaxes each crystal first and searches its magnetic orders. HSEsol then relaxes it again on a coarser k-mesh, and its energy is corrected to the usual mesh by the change that r²SCAN shows between the two. In HSE06, where we tested it, that leaves an error of about 2 meV per atom in an insulator, and up to 20 in a metal. Where both functionals give a crystal no moments and a gap of over 0.15 eV, and r²SCAN shows that the coarser mesh displaces its structure, that is corrected in the same way.", "caveats": ["Spin–orbit coupling, which is left out, may narrow or close this gap. In our tests on 186 insulators with lead, pooled over methods from PBE and r²SCAN to hybrids and G₀W₀, it took 0.3 eV off the gap in the median, and up to 1.4.", "HSEsol keeps HSE06's screening length, which HSE06's authors chose partly by its agreement with 13 solids' measured band gaps, and this crystal may have been among them."]}, "values": {"volume_Å3_per_atom": 28.31, "density_g_per_cm3": 8.39, "formation_energy_eV_per_atom": -0.598, "band_gap_eV": 0.55, "least_direct_gap_eV": 0.55, "magnetic_order": "none"}, "structure": {"cell": {"a": 6.095}, "sites": [["Pb", "4a", 0, 0, 0], ["Se", "4b", 0.5, 0.5, 0.5]], "relaxed_in": "HSEsol", "starting_structure": "a measured one from the Crystallography Open Database", "before_relaxation": {"space_group": "Fm-3m", "cell": {"a": 6.121}, "sites": [["Pb", "4a", 0, 0, 0], ["Se", "4b", 0.5, 0.5, 0.5]]}}, "measured": ["Measured at 298 K: a = 6.121 Å (Noda et al., Acta Crystallographica C, 1987; COD 9011360). The relaxed volume is 1.3% smaller."], "notes_on_the_results": {"notes": ["Relaxed PbSe: space group Fm-3m, 2 atoms in the primitive cell, 28.31 Å³ per atom, 8.39 g/cm³", "Neighbours: Pb has 6 Se at 3.05 Å [PbSe₆ octahedron]. Se has 6 Pb at 3.05 Å.", "Formation energy: −0.598 eV per atom, from fcc Pb (space group Fm-3m) and trigonal Se (space group P3_121).", "Magnetism: no moments.", "r²SCAN had relaxed the crystal to 29.46 Å³ per atom.", "Band gap (HSEsol): 0.55 eV, direct, at L. Spin–orbit coupling, which is left out, may narrow or close this gap. In our tests on 186 insulators with lead, pooled over methods from PBE and r²SCAN to hybrids and G₀W₀, it took 0.3 eV off the gap in the median, and up to 1.4. On this structure r²SCAN's gap is 0.53 eV, and direct."]}, "run_times": {"this_calculation": ["r²SCAN single point, 5 runs (2 atoms): from 1 s (5×5×5 k-mesh) to 2 s (864 k-points) on 4 vCPUs (Intel Xeon), summing to 8 s.", "r²SCAN relaxation (2 atoms, 7×7×7 k-mesh, 4 steps): 4 s on 4 vCPUs (Intel Xeon).", "HSEsol relaxation (2 atoms, 5×5×5 k-mesh, 4 steps): 17 s on 16 vCPUs (Intel Xeon).", "r²SCAN single point with band energies, 2 runs (2 atoms, 7×7×7 k-mesh): 1 s (bands at 17 k-points) and 2 s (bands at 83 k-points) on 4 vCPUs (Intel Xeon).", "HSEsol single point with band energies (2 atoms, 7×7×7 k-mesh, bands at 1 k-point): 7 s on 16 vCPUs (Intel Xeon).", "Together these used 7.4 vCPU-minutes."]}}